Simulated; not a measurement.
{"material": "amorphous SiO₂/largely crystalline HfO₂ with an oxide layer of 75% Ra and 25% Dy", "family": "dipole layers between amorphous silica and largely crystalline hafnia", "design": {"dopant": "Ra", "codopant": "Dy", "share": 25}, "added_cations_1e14_per_cm2": {"Dy": 1.81, "Ra": 5.44}, "method": "Learned potentials made this structure. NEP89 quenched the two films, and PET-MAD relaxed them, and then, with every mass set to 25 u, melted the middle of the stack at 5000 K, held it at 3200 K for 4.5 ps, cooled it to 1400 K in 9 ps and then to 100 K, and relaxed it. r²SCAN in our DFT code at 500 eV (PAW, Γ point, dipole correction) then relaxed it for up to 12 steps, towards 0.12 eV/Å. Atoms tagged 0 stayed where the potentials put them, and those tagged 2 moved as one body. The undoped stacks' and crystalline oxides' values were calculated beforehand in our DFT code, with the same PAW files. A threshold shift is the vacuum step of a blank, which is the same stack with a layer of HfO₂, less this stack's. The learned potential is poor for open 4f shells, so it melted Y in place of Dy, and only the DFT relaxation tells the two apart. There Dy is trivalent, with its 4f electrons held in the core, so their levels are left out of the gap.", "check_against_measurements": "This method missed its check: for six elements, differences between mean shifts were 0.32 V off, where 0.25 was allowed and predicting no change gives 0.44. That supports a large change's direction, and not its size. The other quantities are unchecked. Measured with Dy alone, in other stacks: about −0.25 V from a 1 nm cap, of which an unknown share reached the interface (Van Elshocht et al., Journal of Vacuum Science and Technology B 27, 209, 2009). No measured shift was compared for Ra.", "limits": "There is no silicon channel, gate metal or fixed charge, and the layer was put at the interface by hand. The potentials have no explicit long-range electrostatics. PET-MAD's energies favour large dipoles more than r²SCAN's do, so it probably exaggerates differences between layers. The slab's free faces can set its gap. The melt's height is fixed by an assumed volume for each oxide, which the added thickness mostly repeats.", "note": "This is one small glass. Its step scatters from glass to glass by 0.6 to 1.2 V, depending on the layer, so only the mean of many is a prediction. A state's shares are as our DFT code divides it among the atoms, and another division would give other shares.", "caution": "Some of these results are doubtful; see the notes after them.", "zero_of_the_shifts": "The blank only adds HfO₂ to HfO₂, which should shift nothing, yet its vacuum step lies 0.26 ± 0.05 V from that of the stack with no layer, for an unknown cause. So the zero of these shifts is unsure by about that much, and those from the blank were mostly more negative than the measured ones.", "threshold_shift_of_all_cells_V": {"mean": -1.025, "standard_error": 0.08, "cells": 124, "mean_from_the_stack_with_no_layer": -0.768}, "r2SCAN": {"vacuum_step_hafnia_less_silica_eV": 0.559, "slab_gap_eV": 3.309, "highest_filled_state_shares": {"O": 0.95, "Si": 0.0, "Hf": 0.03, "Dy": 0.0, "Ra": 0.02}, "lowest_empty_state_shares": {"O": 0.62, "Si": 0.14, "Hf": 0.02, "Dy": 0.2, "Ra": 0.01}, "threshold_shift_V": -1.73, "largest_force_left_eV_per_angstrom": 0.37, "dopants": {"Dy": {"effective_coordination_number": 4.65, "oxygen_bond_angstrom": 2.225, "share_of_its_oxygens_on_Si": 0.88, "share_of_its_oxygens_on_Hf": 0.38}, "Ra": {"effective_coordination_number": 6.12, "oxygen_bond_angstrom": 2.787, "share_of_its_oxygens_on_Si": 0.28, "share_of_its_oxygens_on_Hf": 0.88}}, "Si_O_Si_bridges": 40, "oxygens_on_one_Si": 16, "O_O_bonds": 0}, "structure_from_the_learned_potentials": {"cell_angstrom": [10.5, 10.5, 30.0], "elements": "O O O O O Si Si O O O O O O O Si O O Si O O O Si Si Si Si O O Si O O O Si O Si O O O O O O O Si O O O Si O Si O O Si Si O O Si O Si O O Si Si O O O Si O Si O O Si O Si Hf Hf Hf Hf Hf O O O O Hf O O Hf O Hf Hf Hf O O O O Hf O Hf O O O O O O O O O O O O O O O Hf Hf O Hf O Hf O O O Hf O Hf O O O O Hf O Hf O Hf Hf Hf O O O O O O O O O Hf Dy O O Ra O O O Ra O O Ra Ra O O Ra Ra Dy", "tags": "11101111001111100001111010001011000001101101100001000001001011000110000121212121212221212211122211122221221121121221221211112211111121221221221111111111111111111", "positions_angstrom": [[6.688, 0.997, 16.615], [5.066, 6.424, 11.55], [2.156, 4.994, 10.16], [6.349, 4.383, 5.835], [6.932, 8.926, 9.402], [6.564, 6.201, 10.977], [2.637, 1.446, 9.815], [7.903, 10.093, 11.568], [3.03, 7.819, 6.187], [0.044, 4.913, 8.565], [10.311, 0.378, 9.947], [3.52, 6.89, 15.433], [5.309, 9.718, 18.029], [7.558, 7.404, 11.471], [6.368, 2.586, 16.356], [4.617, 9.996, 6.355], [5.6, 1.878, 5.841], [1.66, 4.864, 8.621], [2.139, 3.711, 7.589], [5.07, 3.44, 12.291], [7.184, 4.778, 11.46], [6.454, 3.254, 11.598], [2.504, 9.83, 8.888], [7.954, 4.515, 6.099], [7.959, 8.773, 10.686], [3.749, 8.804, 8.536], [10.024, 2.492, 7.521], [2.183, 3.877, 5.968], [6.508, 2.778, 10.028], [4.959, 3.397, 7.914], [10.249, 2.084, 12.234], [1.332, 6.858, 12.939], [3.728, 3.622, 5.538], [8.817, 10.15, 6.235], [9.662, 0.844, 5.503], [1.021, 2.878, 5.373], [1.15, 9.013, 8.534], [7.397, 2.104, 12.361], [6.36, 6.402, 9.334], [2.187, 6.271, 8.026], [2.485, 0.836, 8.256], [7.258, 0.432, 12.848], [5.723, 0.973, 8.314], [9.431, 8.515, 10.0], [2.659, 10.385, 10.42], [6.803, 7.678, 8.386], [1.872, 5.429, 5.56], [10.202, 9.527, 9.017], [5.679, 7.827, 7.217], [7.927, 9.424, 17.822], [5.149, 3.364, 6.286], [10.038, 2.383, 5.893], [9.385, 9.998, 7.736], [8.171, 4.303, 7.714], [5.798, 0.552, 6.731], [3.998, 2.221, 9.986], [9.48, 3.697, 8.462], [8.848, 3.365, 5.353], [1.403, 2.342, 10.362], [4.233, 8.568, 7.022], [6.736, 0.001, 17.935], [9.446, 3.016, 9.958], [7.244, 10.468, 6.352], [8.555, 5.945, 5.582], [9.135, 7.288, 6.302], [8.435, 0.505, 13.986], [5.326, 2.341, 9.069], [8.223, 7.359, 7.661], [0.26, 7.228, 6.479], [1.817, 6.752, 6.515], [8.934, 8.699, 5.5], [10.332, 1.798, 10.665], [1.043, 1.363, 24.211], [5.047, 4.781, 20.491], [3.637, 3.114, 23.126], [2.503, 6.278, 19.268], [8.886, 6.614, 23.103], [3.746, 3.032, 21.026], [2.521, 4.862, 22.831], [6.809, 3.471, 17.635], [7.766, 4.864, 22.818], [9.359, 6.054, 14.188], [5.008, 3.118, 24.6], [7.45, 10.108, 24.636], [6.302, 1.362, 24.222], [4.747, 2.811, 16.154], [3.638, 6.615, 23.123], [8.884, 2.462, 14.092], [8.884, 10.113, 23.102], [2.194, 3.111, 24.647], [9.406, 4.279, 13.337], [1.085, 4.431, 19.231], [3.881, 1.511, 18.777], [6.303, 4.863, 24.22], [10.252, 3.113, 24.578], [1.047, 4.861, 24.213], [0.714, 7.406, 14.378], [3.987, 10.275, 20.83], [9.507, 2.09, 18.317], [5.047, 1.37, 22.641], [5.048, 8.364, 22.639], [7.451, 6.614, 24.634], [2.193, 6.614, 24.64], [6.37, 5.89, 19.646], [7.767, 8.363, 22.815], [10.294, 1.367, 22.621], [9.006, 6.84, 20.841], [10.072, 2.5, 15.645], [10.295, 8.367, 22.623], [2.053, 4.365, 16.476], [9.16, 3.327, 20.91], [6.304, 8.361, 24.218], [10.385, 8.504, 20.608], [7.451, 3.115, 24.636], [1.046, 8.364, 24.21], [1.012, 6.716, 20.534], [3.636, 10.117, 23.122], [5.007, 10.117, 24.594], [1.355, 6.918, 17.686], [2.192, 10.114, 24.644], [3.31, 3.097, 17.576], [3.763, 6.311, 20.978], [0.098, 3.639, 17.3], [1.235, 9.618, 19.572], [10.253, 6.615, 24.577], [5.007, 6.615, 24.599], [9.082, 4.669, 18.623], [5.004, 1.532, 20.478], [6.326, 3.139, 20.541], [1.74, 6.273, 15.921], [1.989, 5.374, 13.296], [10.09, 5.132, 20.401], [8.884, 3.114, 23.103], [3.209, 9.775, 18.727], [2.519, 1.366, 22.828], [10.295, 4.862, 22.625], [10.112, 5.41, 15.922], [2.522, 8.367, 22.83], [5.045, 4.868, 22.64], [6.799, 0.991, 19.273], [10.251, 10.119, 24.576], [7.766, 1.363, 22.825], [3.632, 7.874, 18.859], [7.946, 2.926, 19.251], [3.374, 6.851, 10.404], [3.834, 4.667, 18.76], [9.074, 9.891, 20.979], [6.219, 8.295, 20.369], [7.582, 6.455, 14.719], [7.194, 3.081, 15.049], [1.528, 2.205, 17.665], [1.068, 1.783, 20.382], [2.53, 9.984, 16.927], [2.302, 7.702, 11.984], [4.47, 9.379, 15.262], [4.995, 5.079, 14.17], [5.839, 10.451, 13.279], [10.422, 6.392, 12.234], [10.416, 10.457, 16.775], [7.592, 6.519, 17.387], [0.658, 4.266, 11.953]]}, "structure_after_r2SCAN": {"cell_angstrom": [10.5, 10.5, 30.0], "elements": "O O O O O Si Si O O O O O O O Si O O Si O O O Si Si Si Si O O Si O O O Si O Si O O O O O O O Si O O O Si O Si O O Si Si O O Si O Si O O Si Si O O O Si O Si O O Si O Si Hf Hf Hf Hf Hf O O O O Hf O O Hf O Hf Hf Hf O O O O Hf O Hf O O O O O O O O O O O O O O O Hf Hf O Hf O Hf O O O Hf O Hf O O O O Hf O Hf O Hf Hf Hf O O O O O O O O O Hf Dy O O Ra O O O Ra O O Ra Ra O O Ra Ra Dy", "tags": "11101111001111100001111010001011000001101101100001000001001011000110000121212121212221212211122211122221221121121221221211112211111121221221221111111111111111111", "positions_angstrom": [[7.034, 1.241, 16.551], [5.262, 6.521, 11.76], [2.17, 4.867, 10.126], [6.349, 4.383, 5.835], [6.964, 8.959, 9.358], [6.67, 6.283, 11.032], [2.658, 1.44, 9.777], [7.98, 10.222, 11.452], [3.03, 7.819, 6.187], [0.044, 4.913, 8.565], [10.311, 0.389, 9.923], [3.614, 7.114, 15.201], [5.689, 9.973, 17.958], [7.644, 7.508, 11.48], [6.68, 2.822, 16.34], [4.617, 9.996, 6.355], [5.6, 1.878, 5.841], [1.66, 4.864, 8.621], [2.139, 3.711, 7.589], [5.149, 3.617, 12.216], [7.333, 4.849, 11.401], [6.539, 3.367, 11.553], [2.514, 9.788, 8.935], [7.954, 4.515, 6.099], [7.988, 8.852, 10.651], [3.749, 8.804, 8.536], [10.024, 2.492, 7.521], [2.183, 3.877, 5.968], [6.534, 2.845, 9.989], [4.959, 3.397, 7.914], [10.34, 2.117, 12.206], [1.324, 7.065, 12.725], [3.728, 3.622, 5.538], [8.817, 10.15, 6.235], [9.662, 0.844, 5.503], [1.021, 2.878, 5.373], [1.15, 9.013, 8.534], [7.5, 2.233, 12.289], [6.393, 6.443, 9.392], [2.187, 6.271, 8.026], [2.522, 0.79, 8.243], [7.351, 0.574, 12.74], [5.723, 0.973, 8.314], [9.447, 8.509, 9.982], [2.662, 10.418, 10.436], [6.803, 7.678, 8.386], [1.872, 5.429, 5.56], [10.202, 9.527, 9.017], [5.679, 7.827, 7.217], [8.297, 9.654, 17.745], [5.149, 3.364, 6.286], [10.038, 2.383, 5.893], [9.385, 9.998, 7.736], [8.171, 4.303, 7.714], [5.798, 0.552, 6.731], [4.014, 2.219, 9.986], [9.48, 3.697, 8.462], [8.848, 3.365, 5.353], [1.417, 2.343, 10.284], [4.233, 8.568, 7.022], [7.116, 0.239, 17.861], [9.461, 3.022, 9.953], [7.244, 10.468, 6.352], [8.555, 5.945, 5.582], [9.135, 7.288, 6.302], [8.513, 0.587, 13.887], [5.34, 2.347, 9.078], [8.223, 7.359, 7.661], [0.26, 7.228, 6.479], [1.817, 6.752, 6.515], [8.934, 8.699, 5.5], [10.368, 1.803, 10.643], [1.499, 1.625, 24.12], [5.46, 5.039, 20.405], [4.094, 3.375, 23.035], [2.933, 6.537, 19.194], [9.342, 6.875, 23.012], [4.164, 3.297, 20.945], [2.977, 5.123, 22.74], [7.242, 3.734, 17.545], [8.222, 5.126, 22.727], [9.508, 6.125, 14.158], [5.464, 3.379, 24.508], [7.906, 10.369, 24.545], [6.758, 1.623, 24.131], [5.064, 3.079, 16.198], [4.094, 6.876, 23.032], [9.05, 2.516, 14.086], [9.34, 10.374, 23.011], [2.651, 3.372, 24.556], [9.591, 4.332, 13.337], [1.522, 4.629, 19.123], [4.198, 1.779, 18.726], [6.759, 5.124, 24.128], [10.709, 3.374, 24.487], [1.503, 5.122, 24.122], [0.833, 7.458, 14.239], [4.41, 10.521, 20.757], [9.846, 2.301, 18.25], [5.504, 1.631, 22.55], [5.504, 8.625, 22.548], [7.908, 6.875, 24.543], [2.649, 6.875, 24.549], [6.836, 6.092, 19.604], [8.223, 8.624, 22.724], [10.751, 1.628, 22.53], [9.452, 7.082, 20.695], [10.293, 2.635, 15.568], [10.752, 8.629, 22.532], [2.392, 4.626, 16.347], [9.592, 3.573, 20.838], [6.76, 8.622, 24.127], [10.815, 8.716, 20.519], [7.907, 3.376, 24.545], [1.503, 8.626, 24.12], [1.462, 6.93, 20.493], [4.092, 10.378, 23.031], [5.463, 10.378, 24.503], [1.652, 7.186, 17.654], [2.648, 10.375, 24.552], [3.594, 3.36, 17.56], [4.199, 6.58, 20.883], [0.386, 3.796, 17.215], [1.67, 9.817, 19.481], [10.71, 6.876, 24.486], [5.463, 6.876, 24.508], [9.504, 4.883, 18.568], [5.387, 1.778, 20.384], [6.721, 3.377, 20.473], [1.924, 6.515, 15.89], [2.272, 5.67, 12.672], [10.551, 5.356, 20.307], [9.34, 3.376, 23.012], [3.63, 9.989, 18.639], [2.976, 1.627, 22.737], [10.751, 5.123, 22.534], [10.354, 5.553, 15.872], [2.978, 8.628, 22.739], [5.502, 5.129, 22.549], [7.179, 1.236, 19.195], [10.707, 10.38, 24.485], [8.222, 1.624, 22.734], [4.038, 8.081, 18.691], [8.338, 3.191, 19.213], [3.37, 6.576, 10.884], [4.233, 4.936, 18.674], [9.543, 10.141, 20.889], [6.728, 8.593, 20.297], [7.756, 6.55, 14.687], [7.392, 3.27, 14.95], [1.844, 2.421, 17.512], [1.459, 1.942, 20.279], [2.944, 10.218, 16.861], [2.122, 8.048, 11.752], [4.82, 9.518, 15.215], [5.212, 5.2, 14.276], [5.916, 10.611, 13.117], [10.424, 6.436, 12.153], [10.828, 10.658, 16.807], [7.998, 6.697, 17.399], [0.681, 4.334, 11.842]]}, "notes_on_the_results": {"known_limit": "Where our DFT code holds a lanthanide's 4f shell in the core, it uses pslibrary's PAW files with an added f projector. That projector was set by agreement with VASP, so a repeat in VASP isn't wholly independent. "}, "run_times": ["melt and quench of 2 cells with the learned potential PET-MAD, 64 runs (161 atoms): 2,037 to 5,938 s each on 4 vCPUs (AMD EPYC, Intel Xeon).", "r²SCAN relaxation in our DFT code, 127 runs (161 atoms): 320 to 2,757 s each on 16 vCPUs (AMD EPYC, Intel Xeon).", "HSE06 single point in our DFT code, 4 runs (161 atoms): 553 to 1,303 s each on 16 vCPUs (AMD EPYC, Intel Xeon)."]}